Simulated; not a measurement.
{"subject": "Diffusion of one Co adatom at an A step (with a square microfacet) of Pd(111)", "series": ["Adatoms at an A step (with a square microfacet) of Pd(111), in which the adatom changes", "Co adatoms at an A step (with a square microfacet) of metals' close-packed faces, in which the substrate's metal changes"], "substrate": "The cell has Pd₈₀ and one adatom, in 10.96 × 11.30 Å at 90°, and is 24.4 Å high. It was cut from the fcc crystal (a = 3.875 Å in PBEsol), with close-packed rows along x, and its lowest 40 atoms are held. The slab is the vicinal (3 2 2) face, whose straight steps have no kinks and lie only four or five rows apart. The clean slab was relaxed in each semilocal method, also from one random shake, which found nothing lower by over 0.02 eV. No other reconstruction was tried, whatever the real face does.", "method": {"PBEsol": "Plane-wave PAW in the DFT code, with a cutoff of 420 eV (the middle of a smooth one), 3 × 3 k-points centred on Γ, Gaussian smearing of 0.15 eV extrapolated to zero, and a dipole correction. Spin is collinear, with a free moment. Each site and saddle is converged to 0.03 eV/Å on DFT's own forces, and each saddle's DFT curvature along its path is negative or nearly zero, unless a doubt says otherwise. Forces had an SCF tolerance of 1e-6 eV an atom, which is looser than the default. Each energy had the default, and the program's search for lower electronic states. In a magnetic slab that search keeps the order of the slab's moments.", "r²SCAN+rVV10": "Converged in the same way at its own lattice constant (+0.4%), with a cutoff of 510 eV. Its points began at PBEsol's, and it had no search of its own for other sites or paths.", "RPBE": "Converged in the same way at its own lattice constant (+2.7%), with a cutoff of 420 eV. Its points began at PBEsol's, and it had no search of its own for other sites or paths.", "search": "The learned potential PET-OMat-S v1.0.0, corrected to this case's 36 PBEsol points, proposed the structures. From 19 unlike places it found 7 sites and traced 3 paths between sites, and 3 exchanges with one surface atom, of which DFT followed the lowest if it came within about 0.6 eV of the hops. Every energy here is DFT's, but which sites a saddle joins, and the stability of each point in other directions, rest on that corrected potential.", "left_out": "The energies have no zero-point or thermal part, and no spin–orbit coupling. The cell is neutral, and the surface has no defects but those named."}, "known_errors": ["Against 5 measured barriers along steps, r²SCAN+rVV10's median error is 35% (0.27 eV), and against 10 measured Ehrlich–Schwoebel barriers it is 0.15 eV (120% of their mean size), with 0.68 eV the worst. PBEsol's are 39% and 136%, and RPBE's 30% and 98%. Always guessing the median measured value would err by 18% and 0.05 eV (44%), so both miss our marks. It was noticed afterwards that one measured descent probably counts from a trap at the step's brink. Counted so, r²SCAN+rVV10's median error falls to 0.10 eV (85%), which still misses. Real steps have kinks, at which descent can be easier. On flat faces, mostly of metals, r²SCAN+rVV10's barriers have a median error of 26% against 87 measurements, which misses our mark of 20%.", "Against 26 measured adsorption energies of metal atoms, nearly all on metals, r²SCAN+rVV10's median error is 26% (0.53 eV; always guessing the measured median gives 15%), and it binds too strongly in 21. That misses our mark of 10%.", "A harder search from other starts, begun on another potential, was made for 7 random cases of this sort (1 slower one had not ended, and may do worse). It changed none of 27 barriers by over 0.03 eV, and 1 more had a value in only one of the searches. Rearranged structures are only met by chance, and it met one over 0.1 eV below the usual search's lowest in none of those cases.", "In 4 random cases at steps, one more layer with a finer k-mesh and more vacuum changed barriers by a mean of 0.02 eV (4% of their mean size) and at most 0.05 eV, and adsorption energies by a mean of 0.01 eV (1% or less of their mean size) and at most 0.01 eV. It changed one case's Ehrlich–Schwoebel barriers by more, from +0.09 to -0.06 eV by a hop, and from -0.07 to -0.16 by exchange. Wider terraces weren't tried. "], "meanings": "An adsorption energy is from the clean slab and the free atom, and is negative where the atom binds. The terrace's hop runs along the step, between the first and second rows behind the edge's own. A barrier for descending counts from the lowest site at the brink, or from the terrace's if the brink has none. An Ehrlich–Schwoebel barrier is the descent's saddle less that of the terrace's hop. In an exchange the adatom takes the place of an atom of the edge, and pushes it out to the step's foot. Exchange on the terrace and along the foot isn't covered, though on some (100) faces it is the terrace's easier move.", "doubts": ["Some of these results are doubtful; see the notes after them."], "energies_eV": {"barrier for hopping on the terrace": {"PBEsol": 0.14, "r²SCAN+rVV10": 0.118, "RPBE": 0.115}, "barrier for hopping along the step's foot": {"PBEsol": 0.659, "r²SCAN+rVV10": 0.505, "RPBE": 0.543}, "barrier for descending by a hop": {"PBEsol": 0.637, "r²SCAN+rVV10": 0.548, "RPBE": 0.523}, "Ehrlich–Schwoebel barrier, by a hop": {"PBEsol": 0.554, "r²SCAN+rVV10": 0.564, "RPBE": 0.476}, "barrier for descending by exchange": {"PBEsol": 0.156, "r²SCAN+rVV10": 0.16, "RPBE": 0.108}, "Ehrlich–Schwoebel barrier, by exchange": {"PBEsol": 0.072, "r²SCAN+rVV10": 0.176, "RPBE": 0.061}, "energy at the step's foot, from the terrace": {"PBEsol": -1.013, "r²SCAN+rVV10": -0.941, "RPBE": -0.833}, "adsorption energy at the step's foot": {"PBEsol": -5.096, "r²SCAN+rVV10": -4.638, "RPBE": -3.812}, "adsorption energy in the rearranged structure": {"PBEsol": -5.173}}, "agreement_between_methods": ["The barrier for hopping along the step's foot spans 0.154 eV among these 3 methods, or 27% of their mean size.", "The adsorption energy at the step's foot spans 1.284 eV among these 3 methods, or 28% of their mean size.", "Of descent by a hop and descent by exchange, descent by exchange is lower in PBEsol, r²SCAN+rVV10 and RPBE.", "They agree on the sign of each energy that more than one of them gives."], "rates_per_second": {"about": "At 25, 100, 250 and 400 °C, for crossing one copy of that saddle from the site that its barrier counts from, by transition-state theory with no tunnelling or recrossing. Every method takes PBEsol's prefactors, which treat the adatom alone, on a held slab, as a quantum harmonic oscillator. The prefactors haven't been checked against measurements, and an error of 0.1 eV in a barrier changes a rate 49-fold at 25 °C and 5.6-fold at 400 °C.", "hopping on the terrace": {"prefactor": "3.0e12, 3.0e12, 3.0e12, 3.0e12 (from vibrations of 4.0, 4.0 and 6.5 THz at the site, and 5.3 and 6.4 THz across the saddle)", "note": "The barrier is under 3 kT from 250 °C in r²SCAN+rVV10 and RPBE, and from 400 °C in PBEsol. The motion is then no longer by separate hops, and the rate is only a scale.", "PBEsol": "1.3e10, 3.9e10, 1.4e11, 2.7e11", "r²SCAN+rVV10": "3.1e10, 7.7e10, 2.2e11, 4.0e11", "RPBE": "3.5e10, 8.5e10, 2.4e11, 4.2e11", "fastest_over_slowest": "2.6, 2.2, 1.7, 1.5"}, "hopping along the step's foot": {"prefactor": "5.5e12, 5.5e12, 5.4e12, 5.4e12 (from vibrations of 4.6, 4.9 and 5.8 THz at the site, and 3.7 and 6.5 THz across the saddle)", "PBEsol": "4.0e1, 6.9e3, 2.4e6, 6.3e7", "r²SCAN+rVV10": "1.6e4, 8.2e5, 7.4e7, 8.9e8", "RPBE": "3.6e3, 2.5e5, 3.2e7, 4.6e8", "fastest_over_slowest": "4.0e2, 1.2e2, 30, 14"}, "descending by a hop": {"prefactor": "3.1e12, 3.1e12, 3.1e12, 3.1e12 (from vibrations of 3.9, 4.2 and 6.5 THz at the site, and 5.3 and 6.4 THz across the saddle)", "PBEsol": "5.3e1, 7.7e3, 2.3e6, 5.3e7", "r²SCAN+rVV10": "1.7e3, 1.2e5, 1.6e7, 2.4e8", "RPBE": "4.5e3, 2.7e5, 2.8e7, 3.8e8", "fastest_over_slowest": "85, 35, 13, 7.1"}, "descending by exchange": {"prefactor": "3.0e12, 3.0e12, 3.0e12, 3.0e12 (assumed to be that for hopping on the terrace, so these rates may be tenfold off or more)", "note": "The barrier is under 3 kT from 250 °C in RPBE, and from 400 °C in PBEsol and r²SCAN+rVV10. The motion is then no longer by separate hops, and the rate is only a scale.", "PBEsol": "7.0e9, 2.4e10, 9.5e10, 2.1e11", "r²SCAN+rVV10": "6.0e9, 2.1e10, 8.7e10, 1.9e11", "RPBE": "4.5e10, 1.1e11, 2.8e11, 4.7e11", "fastest_over_slowest": "7.6, 5, 3.2, 2.5"}}, "sites_and_saddles_in_PBEsol": {"terrace site": {"nearest_neighbours_A": "3 Pd at 2.34", "distance_beyond_the_edge's_row_A": -3.07, "height_over_the_edge's_row_A": 1.76, "most_displaced_atom_of_the_slab": "Pd, by 0.10 Å", "adatom's_Bader_charge_e": 0.42, "adatom's_Hirshfeld_moment_muB": 2.38, "cell's_moment_muB": 10.2, "change_in_the_work_function_eV": -0.4, "atoms_around_the_adatom_A": "Co 0.00 0.00 0.00; Pd 0.00 1.30 -1.95; Pd -1.44 -1.12 -1.47; Pd 1.44 -1.12 -1.47; Pd 0.00 -3.38 -1.10; Pd -2.74 1.22 -1.92; Pd 2.74 1.22 -1.92; Pd 0.00 -0.79 -3.81"}, "saddle on the terrace": {"energy_over_the_terrace_site_eV": 0.14, "nearest_neighbours_A": "2 Pd at 2.29, 1 Pd at 2.68", "distance_beyond_the_edge's_row_A": -3.48, "height_over_the_edge's_row_A": 1.73, "most_displaced_atom_of_the_slab": "Pd, by 0.23 Å", "adatom's_Bader_charge_e": 0.42, "adatom's_Hirshfeld_moment_muB": 2.36, "cell's_moment_muB": 8.94, "change_in_the_work_function_eV": -0.38, "adatom's_rough_share_of_the_motion_along_the_path": 0.9, "atoms_around_the_adatom_A": "Co 0.00 0.00 0.00; Pd -0.72 -1.66 -1.40; Pd 0.84 0.94 -1.91; Pd -1.92 0.78 -1.71; Pd 2.04 -1.41 -1.28; Pd -0.60 3.13 -2.27; Pd 0.74 -1.19 -3.70; Pd -3.40 -1.51 -1.38; Pd 0.74 -3.82 -0.99; Pd 3.52 0.84 -1.83"}, "site at the brink": {"energy_over_the_terrace_site_eV": 0.056, "nearest_neighbours_A": "1 Pd at 2.32, 2 Pd at 2.35", "distance_beyond_the_edge's_row_A": -0.73, "height_over_the_edge's_row_A": 1.7, "most_displaced_atom_of_the_slab": "Pd, by 0.11 Å", "adatom's_Bader_charge_e": 0.38, "adatom's_Hirshfeld_moment_muB": 2.38, "cell's_moment_muB": 9.49, "change_in_the_work_function_eV": -0.36, "atoms_around_the_adatom_A": "Co 0.00 0.00 0.00; Pd 0.00 1.30 -1.92; Pd -1.45 -1.12 -1.47; Pd 1.44 -1.12 -1.47; Pd 2.73 1.24 -1.89; Pd -2.74 1.24 -1.89; Pd 0.00 -0.84 -3.75"}, "saddle of the descent by a hop": {"energy_over_the_terrace_site_eV": 0.694, "nearest_neighbours_A": "2 Pd at 2.27", "distance_beyond_the_edge's_row_A": 0.89, "height_over_the_edge's_row_A": 1.5, "most_displaced_atom_of_the_slab": "Pd, by 0.13 Å", "adatom's_Bader_charge_e": 0.37, "adatom's_Hirshfeld_moment_muB": 2.41, "cell's_moment_muB": 7.64, "change_in_the_work_function_eV": -0.4, "adatom's_rough_share_of_the_motion_along_the_path": 0.96, "atoms_around_the_adatom_A": "Co 0.00 0.00 0.00; Pd 1.50 0.55 -1.62; Pd -1.50 0.55 -1.62; Pd 0.00 2.81 -1.99; Pd 1.37 -1.56 -3.30; Pd -1.37 -1.56 -3.30; Pd 0.00 0.76 -3.88"}, "saddle of the descent by exchange": {"energy_over_the_terrace_site_eV": 0.212, "nearest_neighbours_A": "1 Pd at 2.26, 1 Pd at 2.30, 1 Pd at 2.50, 1 Pd at 2.52", "distance_beyond_the_edge's_row_A": -0.76, "height_over_the_edge's_row_A": 1.18, "most_displaced_atom_of_the_slab": "Pd, by 1.04 Å, with its neighbours 1 Co at 2.26, 1 Pd at 2.50, 1 Pd at 2.56, 1 Pd at 2.71 Å", "adatom's_Bader_charge_e": 0.41, "adatom's_Hirshfeld_moment_muB": 2.33, "cell's_moment_muB": 7.74, "change_in_the_work_function_eV": -0.18, "adatom's_rough_share_of_the_motion_along_the_path": 0.4, "atoms_around_the_adatom_A": "Co 0.00 0.00 0.00; Pd -0.98 -1.85 -0.86; Pd 1.00 1.47 -1.46; Pd -1.76 1.20 -1.31; Pd 2.16 -0.91 -0.91; Pd 0.86 -0.77 -3.18; Pd -3.39 -0.97 -0.94; Pd -1.82 -0.79 -3.21; Pd -0.46 1.57 -3.72; Pd -0.44 3.62 -1.84; Pd 3.67 1.35 -1.40"}, "site at the step's foot": {"energy_over_the_terrace_site_eV": -1.013, "nearest_neighbours_A": "2 Pd at 2.40, 2 Pd at 2.49, 1 Pd at 2.59", "distance_beyond_the_edge's_row_A": 2.15, "height_over_the_edge's_row_A": -0.25, "most_displaced_atom_of_the_slab": "Pd, by 0.12 Å", "adatom's_Bader_charge_e": 0.45, "adatom's_Hirshfeld_moment_muB": 2.32, "cell's_moment_muB": 10.01, "change_in_the_work_function_eV": -0.11, "atoms_around_the_adatom_A": "Co 0.00 0.00 0.00; Pd 1.44 0.03 -1.91; Pd -1.45 0.03 -1.91; Pd 1.37 2.08 -0.13; Pd -1.38 2.08 -0.13; Pd 0.00 -2.22 -1.33; Pd 0.00 2.37 -2.44; Pd 2.75 -2.29 -1.43; Pd -2.75 -2.29 -1.43"}, "saddle along the step's foot": {"energy_over_the_terrace_site_eV": -0.354, "nearest_neighbours_A": "1 Pd at 2.29, 1 Pd at 2.50, 1 Pd at 2.53, 1 Pd at 2.59", "distance_beyond_the_edge's_row_A": 2.84, "height_over_the_edge's_row_A": -0.33, "most_displaced_atom_of_the_slab": "Pd, by 0.26 Å", "adatom's_Bader_charge_e": 0.45, "adatom's_Hirshfeld_moment_muB": 2.33, "cell's_moment_muB": 9.61, "change_in_the_work_function_eV": -0.16, "adatom's_rough_share_of_the_motion_along_the_path": 0.84, "atoms_around_the_adatom_A": "Co 0.00 0.00 0.00; Pd 0.05 0.76 -2.16; Pd -1.32 -1.59 -1.40; Pd 1.41 -1.57 -1.39; Pd 0.05 2.58 -0.20; Pd -2.69 0.70 -1.88; Pd 2.80 0.71 -1.89; Pd -2.69 2.78 -0.22; Pd 2.79 2.78 -0.22; Pd 0.05 -3.92 -1.04; Pd 0.05 -1.27 -3.87; Pd -1.33 3.07 -2.51"}, "rearranged structure": {"energy_over_the_terrace_site_eV": -1.09, "nearest_neighbours_A": "1 Pd at 2.48, 1 Pd at 2.51, 1 Pd at 2.52, 1 Pd at 2.60, 1 Pd at 2.61, 1 Pd at 2.63, 1 Pd at 2.70, 1 Pd at 2.71", "distance_beyond_the_edge's_row_A": -0.05, "height_over_the_edge's_row_A": -0.19, "most_displaced_atom_of_the_slab": "Pd, by 2.49 Å, with its neighbours 1 Co at 2.52, 1 Pd at 2.55, 1 Pd at 2.64, 1 Pd at 2.65, 1 Pd at 2.81 Å", "adatom's_Bader_charge_e": 0.45, "adatom's_Hirshfeld_moment_muB": 2.25, "cell's_moment_muB": 12.08, "change_in_the_work_function_eV": -0.13, "atoms_around_the_adatom_A": "Co 0.00 0.00 0.00; Pd 1.34 0.20 -2.07; Pd -1.40 0.22 -2.07; Pd 1.19 -2.14 0.63; Pd 1.31 2.24 -0.18; Pd -1.36 2.22 -0.18; Pd -0.12 -2.10 -1.57; Pd 2.70 -0.01 0.22; Pd -2.70 -0.06 0.20; Pd -0.03 2.56 -2.53; Pd 2.75 -2.13 -1.52; Pd -2.81 -2.14 -1.48"}}, "clean_surface": {"work_function_eV": {"PBEsol": 5.22, "r²SCAN+rVV10": 5.1, "RPBE": 4.89}, "largest_Hirshfeld_moment_of_an_atom_muB": {"PBEsol": 0.0, "r²SCAN+rVV10": 0.48, "RPBE": 0.37}}, "free_atom": {"moment_muB": {"PBEsol": 3.0, "r²SCAN+rVV10": 3.0, "RPBE": 3.0}}, "notes_on_the_results": {"doubts": ["The search met a structure in which the atom has gone beneath the surface, or displaced or reacted with its atoms, and which is 0.08 eV lower in PBEsol. So any barriers are those of a metastable adatom. In PBEsol that structure is the exchange's end.", "The clean slab is magnetic in r²SCAN+rVV10 (up to 0.48 μB on an atom) and RPBE (up to 0.37 μB on an atom), but not in PBEsol. That magnetism may be an error of the functional, which its values then carry."]}, "run_times": ["r²SCAN+rVV10 relaxation of a bulk metal in the DFT code (1 atoms): 9 s on 8 vCPUs (AMD EPYC).", "r²SCAN+rVV10 relaxation of a clean slab (80 atoms): 2,208 s on 16 vCPUs (AMD EPYC).", "PBEsol relaxation of a bulk metal in the DFT code (1 atoms): 7 s on 8 vCPUs (AMD EPYC).", "PBEsol relaxation of a clean slab, 2 runs (80 atoms): 190 to 697 s each on 16 vCPUs (Intel Xeon).", "search for sites and paths on the learned potential PET-OMat-S v1.0.0 (81 atoms): 196 s on 8 vCPUs (Intel Xeon).", "PBEsol single points that steer the search in the DFT code, 8 runs (81 atoms): 241 to 808 s each on 16 vCPUs (AMD EPYC, Intel Xeon).", "search for sites and paths on the learned potential PET-OMat-S v1.0.0, corrected to the DFT points so far, 4 runs (81 atoms): 121 to 282 s each on 8 vCPUs (AMD EPYC, Intel Xeon).", "PBEsol points that settle a minimum, and its search for lower states, in the DFT code, 6 runs (81 atoms): 326 to 1,068 s each on 16 vCPUs (AMD EPYC, Intel Xeon).", "PBEsol points that settle a saddle, and its search for lower states, in the DFT code, 4 runs (81 atoms): 510 to 1,651 s each on 16 vCPUs (AMD EPYC, Intel Xeon).", "PBEsol single point of a clean slab, with the search for lower states, in the DFT code (80 atoms): 1,566 s on 16 vCPUs (Intel Xeon).", "PBEsol states of a free atom in the DFT code (1 atoms): 26 s on 8 vCPUs (AMD EPYC).", "PBEsol single points for the adatom's vibrations in the DFT code, 6 runs (81 atoms): 610 to 1,011 s each on 16 vCPUs (AMD EPYC, AMD EPYC 9755, Intel Xeon, Intel Xeon 6975P-C).", "r²SCAN+rVV10 single point of a clean slab, with the search for lower states, in the DFT code (80 atoms): 855 s on 16 vCPUs (Intel Xeon).", "r²SCAN+rVV10 states of a free atom in the DFT code (1 atoms): 152 s on 8 vCPUs (AMD EPYC).", "r²SCAN+rVV10 points that settle a minimum, and its search for lower states, in the DFT code, 3 runs (81 atoms): 966 to 3,243 s each on 16 vCPUs (AMD EPYC, Intel Xeon).", "r²SCAN+rVV10 points that settle a saddle, and its search for lower states, in the DFT code, 4 runs (81 atoms): 3,653 to 6,444 s each on 16 vCPUs (AMD EPYC, Intel Xeon).", "RPBE relaxation of a bulk metal in the DFT code (1 atoms): 12 s on 8 vCPUs (AMD EPYC).", "RPBE relaxation of a clean slab, 2 runs (80 atoms): 157 to 721 s each on 16 vCPUs (AMD EPYC 9755).", "RPBE single point of a clean slab, with the search for lower states, in the DFT code (80 atoms): 716 s on 16 vCPUs (AMD EPYC 9755).", "RPBE states of a free atom in the DFT code (1 atoms): 30 s on 8 vCPUs (AMD EPYC).", "RPBE points that settle a minimum, and its search for lower states, in the DFT code, 3 runs (81 atoms): 621 to 3,817 s each on 16 vCPUs (AMD EPYC, Intel Xeon).", "RPBE points that settle a saddle, and its search for lower states, in the DFT code, 4 runs (81 atoms): 981 to 2,328 s each on 16 vCPUs (AMD EPYC, Intel Xeon)."]}